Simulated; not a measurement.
{"series": "Responses to fields and strains: Fluorite oxides with 2 Y on cation sites, 1 Si on cation sites and 1 anion vacancy, in a cell of 32 formula units, stress-free", "what_changes": "the host", "about": "These values are gathered from the members' own records, and the series may have further members that aren't given here. A pair of members is compared in the methods that have both. The methods disagree on it if two put it in opposite orders, each by more than any stated margin, and it's otherwise too close to tell if one is within that margin. Signs are counted likewise. A percentage is null where the mean size is within the margin. Agreement between methods doesn't show that they're right.", "quantities": [{"quantity": "the polar phase's mean static permittivity", "methods_and_checks": ["DFT, for one domain at 0 K, from structures that the learned potential PET-MAD proposed. Each functional has its own relaxations. Against measurements, the static permittivity of stress-free cells in r²SCAN+rVV10 had errors of −31 to +145% (8 values) in HfO2 and its alloys and −11 to +27% (6 values) in ZrO2 and its alloys."], "members": [{"member": "HfO2", "r²SCAN+rVV10": 21.5, "r²SCAN": 21.9, "PBEsol": 22.7, "LDA": 22.1, "HSE06": 21.0}, {"member": "ZrO2", "r²SCAN+rVV10": 26.6, "r²SCAN": 27.1, "PBEsol": 27.8, "LDA": 26.6, "HSE06": 25.6}], "agreement": {"margin": 0.3, "all methods": {"on_each_member's_sign": {"agree": 2, "disagree": 0}, "on_each_pair's_order": {"agree": 1, "disagree": 0}}, "r²SCAN against r²SCAN+rVV10": {"on_each_member's_sign": {"agree": 2, "disagree": 0}, "on_each_pair's_order": {"agree": 1, "disagree": 0}, "mean_difference": 0.45, "mean_absolute_difference_as_percent_of_the_mean_size": 1.9, "mean_absolute_difference_in_changes_between_members_as_percent_of_their_mean_size": 2.0}, "PBEsol against r²SCAN+rVV10": {"on_each_member's_sign": {"agree": 2, "disagree": 0}, "on_each_pair's_order": {"agree": 1, "disagree": 0}, "mean_difference": 1.2, "mean_absolute_difference_as_percent_of_the_mean_size": 5.0, "mean_absolute_difference_in_changes_between_members_as_percent_of_their_mean_size": 0.0}, "LDA against r²SCAN+rVV10": {"on_each_member's_sign": {"agree": 2, "disagree": 0}, "on_each_pair's_order": {"agree": 1, "disagree": 0}, "mean_difference": 0.3, "mean_absolute_difference_as_percent_of_the_mean_size": 1.2, "mean_absolute_difference_in_changes_between_members_as_percent_of_their_mean_size": 11.8}, "HSE06 against r²SCAN+rVV10": {"on_each_member's_sign": {"agree": 2, "disagree": 0}, "on_each_pair's_order": {"agree": 1, "disagree": 0}, "mean_difference": -0.75, "mean_absolute_difference_as_percent_of_the_mean_size": 3.1, "mean_absolute_difference_in_changes_between_members_as_percent_of_their_mean_size": 9.8}}}, {"quantity": "the polar phase's e33, in C/m²", "methods_and_checks": ["DFT, for one domain at 0 K, from structures that the learned potential PET-MAD proposed. Each functional has its own relaxations. Signs are for an axis along the polarisation, as counted from the fluorite structure. This quantity wasn't checked against measurements in HfO2 or ZrO2."], "members": [{"member": "HfO2", "r²SCAN+rVV10": -0.85, "r²SCAN": -0.83, "PBEsol": -0.83, "LDA": -0.83, "HSE06": -0.88}, {"member": "ZrO2", "r²SCAN+rVV10": -0.76, "r²SCAN": -0.58, "PBEsol": -0.64, "LDA": -0.96, "HSE06": -0.6}], "agreement": {"margin": 0.015, "all methods": {"on_each_member's_sign": {"agree": 2, "disagree": 0}, "on_each_pair's_order": {"agree": 0, "disagree": 1}}, "r²SCAN against r²SCAN+rVV10": {"on_each_member's_sign": {"agree": 2, "disagree": 0}, "on_each_pair's_order": {"agree": 1, "disagree": 0}, "mean_difference": 0.1, "mean_absolute_difference_as_percent_of_the_mean_size": 12.4, "mean_absolute_difference_in_changes_between_members_as_percent_of_their_mean_size": 177.8}, "PBEsol against r²SCAN+rVV10": {"on_each_member's_sign": {"agree": 2, "disagree": 0}, "on_each_pair's_order": {"agree": 1, "disagree": 0}, "mean_difference": 0.07, "mean_absolute_difference_as_percent_of_the_mean_size": 8.7, "mean_absolute_difference_in_changes_between_members_as_percent_of_their_mean_size": 111.1}, "LDA against r²SCAN+rVV10": {"on_each_member's_sign": {"agree": 2, "disagree": 0}, "on_each_pair's_order": {"agree": 0, "disagree": 1}, "mean_difference": -0.09, "mean_absolute_difference_as_percent_of_the_mean_size": 13.7, "mean_absolute_difference_in_changes_between_members_as_percent_of_their_mean_size": 244.4}, "HSE06 against r²SCAN+rVV10": {"on_each_member's_sign": {"agree": 2, "disagree": 0}, "on_each_pair's_order": {"agree": 1, "disagree": 0}, "mean_difference": 0.065, "mean_absolute_difference_as_percent_of_the_mean_size": 11.8, "mean_absolute_difference_in_changes_between_members_as_percent_of_their_mean_size": 211.1}}}, {"quantity": "the polar phase's d33 with its plane clamped, in pm/V", "methods_and_checks": ["DFT, for one domain at 0 K, from structures that the learned potential PET-MAD proposed. Each functional has its own relaxations. Signs are for an axis along the polarisation, as counted from the fluorite structure. This quantity wasn't checked against measurements in HfO2 or ZrO2."], "members": [{"member": "HfO2", "r²SCAN+rVV10": -2.06, "r²SCAN": -2.04, "PBEsol": -2.12, "LDA": -1.9, "HSE06": -2.16}, {"member": "ZrO2", "r²SCAN+rVV10": -1.82, "r²SCAN": -1.32, "PBEsol": -1.5, "LDA": -2.37, "HSE06": -1.38}], "agreement": {"margin": 0.05, "all methods": {"on_each_member's_sign": {"agree": 2, "disagree": 0}, "on_each_pair's_order": {"agree": 0, "disagree": 1}}, "r²SCAN against r²SCAN+rVV10": {"on_each_member's_sign": {"agree": 2, "disagree": 0}, "on_each_pair's_order": {"agree": 1, "disagree": 0}, "mean_difference": 0.26, "mean_absolute_difference_as_percent_of_the_mean_size": 13.4, "mean_absolute_difference_in_changes_between_members_as_percent_of_their_mean_size": 200.0}, "PBEsol against r²SCAN+rVV10": {"on_each_member's_sign": {"agree": 2, "disagree": 0}, "on_each_pair's_order": {"agree": 1, "disagree": 0}, "mean_difference": 0.13, "mean_absolute_difference_as_percent_of_the_mean_size": 9.8, "mean_absolute_difference_in_changes_between_members_as_percent_of_their_mean_size": 158.3}, "LDA against r²SCAN+rVV10": {"on_each_member's_sign": {"agree": 2, "disagree": 0}, "on_each_pair's_order": {"agree": 0, "disagree": 1}, "mean_difference": -0.195, "mean_absolute_difference_as_percent_of_the_mean_size": 18.3, "mean_absolute_difference_in_changes_between_members_as_percent_of_their_mean_size": 295.8}, "HSE06 against r²SCAN+rVV10": {"on_each_member's_sign": {"agree": 2, "disagree": 0}, "on_each_pair's_order": {"agree": 1, "disagree": 0}, "mean_difference": 0.17, "mean_absolute_difference_as_percent_of_the_mean_size": 13.9, "mean_absolute_difference_in_changes_between_members_as_percent_of_their_mean_size": 225.0}}}, {"quantity": "the tetragonal phase's mean static permittivity", "methods_and_checks": ["DFT, for one domain at 0 K, from structures that the learned potential PET-MAD proposed. Each functional has its own relaxations. Against measurements, the static permittivity of stress-free cells in r²SCAN+rVV10 had errors of −31 to +145% (8 values) in HfO2 and its alloys and −11 to +27% (6 values) in ZrO2 and its alloys."], "members": [{"member": "HfO2", "note": "In r²SCAN and HSE06 the tetragonal cell has distorted with the cell's own period, and only 43 to 47% of the Hf and Zr that could have eight bonds keep them. That can halve its permittivity. The other methods are in a less distorted form. The tetragonal phase's atoms moved further after its cell was relaxed, which leaves a stress of 1.8 GPa in r²SCAN.", "r²SCAN+rVV10": 38.6, "r²SCAN": 33.1, "PBEsol": 41.2, "LDA": 34.6, "HSE06": 29.2}, {"member": "ZrO2", "note": "In HSE06 the tetragonal cell has distorted with the cell's own period, and only 79% of the Hf and Zr that could have eight bonds keep them. That can halve its permittivity. The other methods are in a less distorted form.", "r²SCAN+rVV10": 36.2, "r²SCAN": 39.7, "PBEsol": 40.9, "LDA": 33.6, "HSE06": 38.1}], "agreement": {"margin": 0.3, "all methods": {"on_each_member's_sign": {"agree": 2, "disagree": 0}, "on_each_pair's_order": {"agree": 0, "disagree": 1}}, "r²SCAN against r²SCAN+rVV10": {"on_each_member's_sign": {"agree": 2, "disagree": 0}, "on_each_pair's_order": {"agree": 0, "disagree": 1}, "mean_difference": -1.0, "mean_absolute_difference_as_percent_of_the_mean_size": 12.0, "mean_absolute_difference_in_changes_between_members_as_percent_of_their_mean_size": 375.0}, "PBEsol against r²SCAN+rVV10": {"on_each_member's_sign": {"agree": 2, "disagree": 0}, "on_each_pair's_order": {"agree": 0, "disagree": 0, "too_close_to_tell": 1}, "mean_difference": 3.65, "mean_absolute_difference_as_percent_of_the_mean_size": 9.8, "mean_absolute_difference_in_changes_between_members_as_percent_of_their_mean_size": 87.5}, "LDA against r²SCAN+rVV10": {"on_each_member's_sign": {"agree": 2, "disagree": 0}, "on_each_pair's_order": {"agree": 1, "disagree": 0}, "mean_difference": -3.3, "mean_absolute_difference_as_percent_of_the_mean_size": 8.8, "mean_absolute_difference_in_changes_between_members_as_percent_of_their_mean_size": 58.3}, "HSE06 against r²SCAN+rVV10": {"on_each_member's_sign": {"agree": 2, "disagree": 0}, "on_each_pair's_order": {"agree": 0, "disagree": 1}, "mean_difference": -3.75, "mean_absolute_difference_as_percent_of_the_mean_size": 15.1, "mean_absolute_difference_in_changes_between_members_as_percent_of_their_mean_size": 470.8}}}, {"quantity": "the monoclinic phase's mean static permittivity", "methods_and_checks": ["DFT, for one domain at 0 K, from structures that the learned potential PET-MAD proposed. Each functional has its own relaxations. Against measurements, the static permittivity of stress-free cells in r²SCAN+rVV10 had errors of −31 to +145% (8 values) in HfO2 and its alloys and −11 to +27% (6 values) in ZrO2 and its alloys."], "members": [{"member": "HfO2", "r²SCAN+rVV10": 17.1, "r²SCAN": 17.5, "PBEsol": 18.1, "LDA": 17.3, "HSE06": 16.9}, {"member": "ZrO2", "r²SCAN+rVV10": 19.2, "r²SCAN": 19.6, "PBEsol": 20.1, "LDA": 19.1, "HSE06": 18.9}], "agreement": {"margin": 0.2, "all methods": {"on_each_member's_sign": {"agree": 2, "disagree": 0}, "on_each_pair's_order": {"agree": 1, "disagree": 0}}, "r²SCAN against r²SCAN+rVV10": {"on_each_member's_sign": {"agree": 2, "disagree": 0}, "on_each_pair's_order": {"agree": 1, "disagree": 0}, "mean_difference": 0.4, "mean_absolute_difference_as_percent_of_the_mean_size": 2.2, "mean_absolute_difference_in_changes_between_members_as_percent_of_their_mean_size": 0.0}, "PBEsol against r²SCAN+rVV10": {"on_each_member's_sign": {"agree": 2, "disagree": 0}, "on_each_pair's_order": {"agree": 1, "disagree": 0}, "mean_difference": 0.95, "mean_absolute_difference_as_percent_of_the_mean_size": 5.2, "mean_absolute_difference_in_changes_between_members_as_percent_of_their_mean_size": 4.8}, "LDA against r²SCAN+rVV10": {"on_each_member's_sign": {"agree": 2, "disagree": 0}, "on_each_pair's_order": {"agree": 1, "disagree": 0}, "mean_difference": 0.05, "mean_absolute_difference_as_percent_of_the_mean_size": 0.8, "mean_absolute_difference_in_changes_between_members_as_percent_of_their_mean_size": 14.3}, "HSE06 against r²SCAN+rVV10": {"on_each_member's_sign": {"agree": 2, "disagree": 0}, "on_each_pair's_order": {"agree": 1, "disagree": 0}, "mean_difference": -0.25, "mean_absolute_difference_as_percent_of_the_mean_size": 1.4, "mean_absolute_difference_in_changes_between_members_as_percent_of_their_mean_size": 4.8}}}]}